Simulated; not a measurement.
{"formula": "NdBC", "space_group": "P2_12_12_1", "property": "orbital make-up of the electronic states", "method": {"name": "r²SCAN, with Löwdin's projections of the states", "program": "our DFT code", "known_error": "In our tests on 61 crystals, our DFT code and VASP agreed within 0.05 eV on a centre and 1 point on a share nine times in ten, but another choice of orbitals often changes a share by 10 to 60% of itself, and typically moves a centre by 0.1 eV, or by 0.3 for an early metal's d and 0.7 for a metal's p."}, "notes": ["Our DFT code projects the states on free atoms' orbitals, made orthogonal by Löwdin's method, and our own script averages over energy, so counts and shares are approximate.", "A shell's centre is the mean energy of the middle 80% of its filled states, over all its element's atoms, and its marks are the means around their 10% and 90% points. Its count includes its share of the bonds, so a formally empty shell has one too.", "Energies are from the Fermi level, and states are counted down to −17 eV. A shell may have gaps between its marks, so its centre is a mean and needn't be a level. Weight in a distant band can pull a mark far out, and the centre too.", "Densities of states are of both spins, and are converged to about 5%, except beside narrow peaks and in dips. Those at the Fermi level are averaged over about 0.1 eV, so beside a steep edge they take in its tail.", "The rest of the states lies in shells that aren't named, such as most elements' outer s, or in no orbital, as between the atoms. Most metals' empty p shells aren't projected on, so their neighbours' counts and shares take in part of that weight.", "The d shell of Nd is wide enough to take in part of the neighbours' states, so its weight in the filled states and at the Fermi level can be too high.", "The remaining notes are on the crystal's structure and ground state.", "Nd is calculated as trivalent, with its 4f electrons held in the core, so their moment and levels are left out. Its PAW file is pslibrary's, regenerated with an added f projector that was set by agreement with VASP."], "values": {"filled_shells": {"Nd 5d": {"electrons_per_atom": 1.9, "centre_eV": -3.09, "lower_mark_eV": -9.1, "upper_mark_eV": -0.5}, "B 2p": {"electrons_per_atom": 2.4, "centre_eV": null, "lower_mark_eV": null, "upper_mark_eV": -1.5}, "C 2p": {"electrons_per_atom": 3.3, "centre_eV": -4.34, "lower_mark_eV": -8.4, "upper_mark_eV": -1.8}}, "states_at_the_fermi_level_per_eV_per_atom": 0.22, "mean_states_per_eV_per_atom_in_ranges_from_the_fermi_level": {"−1.5 to 0 eV": 0.22, "−0.3 to 0 eV": 0.21, "0 to 0.3 eV": 0.22, "0 to 1.5 eV": 0.31}, "shares_at_the_fermi_level_percent": {"Nd 5d": 64, "C 2p": 15, "B 2p": 14, "the rest": 7}, "states_at_the_fermi_level_per_eV_per_atom_of_its_element": {"Nd 5d": 0.43, "B 2p": 0.097, "C 2p": 0.099}}, "structure": {"cell": {"a": 8.447, "b": 8.495, "c": 12.285}, "sites": [["Nd", "4a", 0.0488, 0.0966, 0.1402], ["Nd", "4a", 0.0629, 0.6987, 0.6341], ["Nd", "4a", 0.158, 0.5937, 0.9044], ["Nd", "4a", 0.1604, 0.9911, 0.4208], ["Nd", "4a", 0.245, 0.2894, 0.6744], ["B", "4a", 0.0181, 0.8897, 0.9592], ["B", "4a", 0.0611, 0.2971, 0.3212], ["B", "4a", 0.0948, 0.9766, 0.74], ["B", "4a", 0.1161, 0.3964, 0.2136], ["B", "4a", 0.1827, 0.3085, 0.9919], ["C", "4a", 0.0239, 0.305, 0.4394], ["C", "4a", 0.0561, 0.8897, 0.8414], ["C", "4a", 0.1449, 0.3952, 0.0934], ["C", "4a", 0.1453, 0.9972, 0.6269], ["C", "4a", 0.2446, 0.2989, 0.8812]], "relaxed_in": "r²SCAN", "starting_structure": "a calculated one from the Materials Project"}, "ground_state": {"method": "r²SCAN", "program": "our DFT code", "energy_above_hull_meV_per_atom": 0, "magnetic_order_without_4f_moments": "none"}, "notes_on_the_results": {"notes": ["Part of B 2p lies far down, among the s bands, which pull its lower mark down to −12.0 eV, and can pull its centre too, which comes out at −5.13 eV, so neither is given as a value.", "Within 1.5 eV of the Fermi level the density of states, per eV and atom and averaged over about 0.1 eV, is highest (0.43) at +1.40 eV. Within 1.5 eV of the Fermi level it is lowest (0.16) at −0.30 eV."]}, "run_times": {"this_property": ["Our DFT code, r²SCAN single point with density of states (60 atoms, 75 k-points, 384-point k-mesh for the density of states): 21 min on 16 vCPUs (Intel Xeon)."]}}